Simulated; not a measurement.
{"series": "recombinative desorption, as the face changes (reaction: Cl* + H* → HCl(g); crystal: InN; cover of the other sites: H)", "what_changes": "the face", "about": "These values are gathered from the members' own records, and the series may have further members that aren't given here. A pair of members is compared in the methods that have both. The methods disagree on it if two put it in opposite orders, each by more than any stated margin, and it's otherwise too close to tell if one is within that margin. Signs are counted likewise. A percentage is null where the mean size is within the margin. Agreement between methods doesn't show that they're right.", "quantities": [{"quantity": "the reaction energy, in eV", "methods_and_checks": ["Plane-wave PAW DFT on slabs in the DFT code, with no zero-point terms. A learned potential proposed the structures, r²SCAN+rVV10 converged them, and any other method is a single point on those. This sort of step missed our check against measurements. Against 6 measured barriers to the desorption of H₂ from Si, Ge and diamond, and of HCl and HBr from Ge, with zero-point terms added and the lowest of our mechanisms for each, r²SCAN+rVV10 was off by 0.33 eV on average (15% of their mean size), and too high in 4. On the same structures the error was 0.34 eV (15%) in HSE06-D3(BJ), 0.43 eV (19%) in rev-vdW-DF2, 0.49 eV (21%) in RPBE. Of 8 differences over 0.3 eV between those cases, r²SCAN+rVV10 had the right sign in 8, and was off by 0.63 eV (39%) on average. Most of the references rest on desorption peaks with an assumed prefactor, and are uncertain by about 15%. The largest misses, on diamond, are each for one mechanism. RPBE has no dispersion term, so can put a state that dispersion binds, as it does a large adsorbed molecule, far too high. The methods' agreement is therefore also counted without it."], "members": [{"member": "(0001), at two neighbouring top atoms (In–Cl and In–H), with one top atom in four uncovered", "note": "The program warned of one of its states in HSE06-D3(BJ).", "r²SCAN+rVV10": 2.08, "HSE06-D3(BJ)": 2.2, "rev-vdW-DF2": 1.67, "RPBE": 1.42}, {"member": "(0001)-2×2 with N adatoms, at an adatom and the nearest rest atom (N–H and In–Cl)", "note": "Its own record lists a doubt.", "r²SCAN+rVV10": 4.31, "HSE06-D3(BJ)": 4.48, "rev-vdW-DF2": 3.86, "RPBE": 3.48}], "agreement": {"margin": 0.03, "all methods but RPBE": {"on_each_member's_sign": {"agree": 2, "disagree": 0}, "on_each_pair's_order": {"agree": 1, "disagree": 0}}, "all methods": {"on_each_member's_sign": {"agree": 2, "disagree": 0}, "on_each_pair's_order": {"agree": 1, "disagree": 0}}, "HSE06-D3(BJ) against r²SCAN+rVV10": {"on_each_member's_sign": {"agree": 2, "disagree": 0}, "on_each_pair's_order": {"agree": 1, "disagree": 0}, "mean_difference": 0.145, "mean_absolute_difference_as_percent_of_the_mean_size": 4.5, "mean_absolute_difference_in_changes_between_members_as_percent_of_their_mean_size": 2.2}, "rev-vdW-DF2 against r²SCAN+rVV10": {"on_each_member's_sign": {"agree": 2, "disagree": 0}, "on_each_pair's_order": {"agree": 1, "disagree": 0}, "mean_difference": -0.43, "mean_absolute_difference_as_percent_of_the_mean_size": 13.5, "mean_absolute_difference_in_changes_between_members_as_percent_of_their_mean_size": 1.8}, "RPBE against r²SCAN+rVV10": {"on_each_member's_sign": {"agree": 2, "disagree": 0}, "on_each_pair's_order": {"agree": 1, "disagree": 0}, "mean_difference": -0.745, "mean_absolute_difference_as_percent_of_the_mean_size": 23.3, "mean_absolute_difference_in_changes_between_members_as_percent_of_their_mean_size": 7.6}}}]}